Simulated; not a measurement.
{"material": "amorphous Si₀.₈Ti₀.₂O₂ on monolayer MoTe₂", "family": "amorphous insulators on monolayer channels", "design": {"channel": "MoTe2", "host": "Si", "guest": "Ti", "share": 0.2, "nitrogen": 0}, "what": "one periodic stack of amorphous Si₀.₈Ti₀.₂O₂ and monolayer MoTe₂, with two interfaces", "formula": "Mo12Ti10H8O104Si40Te24", "method": "A stack is periodic, with one perfect trigonal prismatic sheet of 12 formula units between the two faces of a film of the insulator. The film was melted and quenched alone by the learned potential PET-MAD, with every mass set to 25 u, and four hydrogens on each face, which extra anions balance (two H₂O in an oxide). Restraints kept it within 21 Å, the anions apart, and each hydrogen on an anion near its face. That potential, with D3's dispersion, laid the sheet on the film and set the stack's height. Then r²SCAN+rVV10 relaxed its atoms for up to about eight steps at Γ, and r²SCAN at one other k-point lined up the sheet and the film's middle by the potentials at their atoms. The insulator's edges are medians over 6 cells of the glass alone, which PET-MAD quenched and r²SCAN relaxed. They are from PBE0 with 1/ε∞ of exact exchange, in one snapshot of PET-MAD's zero-point and 300 K vibrations. The sheet is cut from the 2H crystal, as r²SCAN+rVV10 relaxes that. Its edges are the free sheet's in HSE06, each moved as spin–orbit coupling moves r²SCAN's. The code is our DFT code, but for the crystal, the spin–orbit shifts and the glass's ε∞, which are VASP's.", "check_against_measurements": {"summary": "This method failed its check, against 20 barriers for holes by photoemission on MoS₂ and WS₂ of one or more layers. A change of insulator was 1.31 eV off (root mean square), where 0.5 was allowed and predicting no change gives 1.28. The values were 1.0 eV off, and the worst, one each of TiO₂ and ZnO, 2.5 eV. Three changes of channel on silica were 0.95 eV off, against 0.57. Six conduction edges by internal photoemission were from 0.4 eV too low to 1.4 eV too high. These figures are from before hydrogen was tethered to the anions in the melt. The channel's gap, which the barrier for electrons subtracts, is unchecked, as are the density, the permittivity and the bonds.", "properties": {}}, "caveats": ["The barriers rest on the dipoles of the film's faces, which the potential and the assumed amount of hydrogen set, and the standard errors leave that out. The potential feels no long-range field, and nothing keeps a film unpolarised. So a stack's barriers are for the film's middle, between faces whose own can differ by 2 eV. An insulator that is grown on a sheet may meet it quite differently, and its screening of the sheet's gap isn't included.", "A stack has a gap if r²SCAN gives it over 0.3 eV at its one k-point. The others are averaged in, and the mean is unsound if they are the majority.", "By our own rule, a cell is partly crystallised if its cations' strongest Bragg peak is over half a perfect crystal's. Glassy ones have 0.15 to 0.4 of it, and some lie between.", "The hybrid's gaps of these glasses can miss those of real films by about 2 eV either way. Silica's is 9.9 eV against a measured 8.9 (Afanas'ev and Stesmans, 2000).", "The quick quench leaves defects in some films, such as molecules of water, or silicon with under four anions."], "against_photoemission": "This very pair wasn't compared. In the check's SiO₂ on multilayer MoTe₂, the insulator's conduction edge over the channel's valence edge is 0.28 eV below one group's measured value. This design may miss by another amount.", "this_stack": {"electron_barrier_ev": 1.357, "hole_barrier_ev": 5.027, "r2scan_gap_at_one_k_point_ev": 1.247}, "mean_of_all_stacks": {"electron_barrier_ev": 1.187, "hole_barrier_ev": 5.197, "percent_with_a_gap": 50.0}, "partly_crystallised": false, "strongest_bragg_peak_of_the_cations": 0.168, "closest_pair_across_without_hydrogen": {"atoms": "Te–O", "angstrom": 3.21}, "hydrogens_on_no_anion": 0, "oxygens_with_two_or_more_hydrogens": 1, "silicons_with_under_four_anions": 0, "quench_ps": 13.8, "structure_from_learned_potential": {"lattice_angstrom": [[12.271, 0.0, 0.0], [-6.135, 10.627, 0.0], [0.0, 0.0, 28.08]], "sites_fractional": [["Mo", 0.1681, 0.6693, 0.0605], ["Te", 0.8336, 0.3351, 0.9976], ["Te", 0.8338, 0.3372, 0.1258], ["Mo", 0.3345, 0.0029, 0.0617], ["Te", 1.0, 0.6687, 0.9968], ["Te", 0.0019, 0.6693, 0.1239], ["Mo", 0.1673, 0.1698, 0.0616], ["Te", 0.8332, 0.8351, 0.9972], ["Te", 0.8332, 0.8351, 0.1242], ["Mo", 0.3348, 0.5037, 0.0611], ["Te", 0.0011, 0.171, 0.9978], ["Te", 0.9998, 0.1691, 0.1253], ["Mo", 0.5006, 0.8357, 0.0618], ["Te", 0.1673, 0.5018, 0.9971], ["Te", 0.1683, 0.5039, 0.125], ["Mo", 0.5006, 0.3358, 0.0612], ["Te", 0.1687, 0.0033, 0.998], ["Te", 0.1667, 0.0025, 0.1253], ["Mo", 0.6662, 0.6686, 0.0608], ["Te", 0.3337, 0.3362, 0.9972], ["Te", 0.3345, 0.3367, 0.1251], ["Mo", 0.8337, 0.0027, 0.0611], ["Te", 0.5004, 0.6698, 0.9967], ["Te", 0.5012, 0.6697, 0.1255], ["Mo", 0.6674, 0.1699, 0.0621], ["Te", 0.3352, 0.8366, 0.9974], ["Te", 0.3333, 0.8353, 0.1252], ["Mo", 0.8329, 0.5022, 0.0609], ["Te", 0.5012, 0.1689, 0.9977], ["Te", 0.5005, 0.1697, 0.1259], ["Mo", 0.0004, 0.8361, 0.0609], ["Te", 0.6662, 0.5019, 0.9968], ["Te", 0.6664, 0.5024, 0.1249], ["Mo", 0.0007, 0.3371, 0.0618], ["Te", 0.666, 0.003, 0.9982], ["Te", 0.6679, 0.0025, 0.1255], ["Si", 0.6556, 0.6087, 0.3421], ["O", 0.6989, 0.243, 0.5251], ["O", 0.8455, 0.576, 0.5479], ["Ti", 0.9055, 0.9377, 0.2948], ["Si", 0.2565, 0.3232, 0.3629], ["O", 0.9151, 0.4478, 0.4882], ["Si", 0.1064, 0.042, 0.3512], ["O", 0.6595, 0.9529, 0.8299], ["Si", 0.6306, 0.8327, 0.3581], ["O", 0.1285, 0.3023, 0.5652], ["O", 0.7369, 0.298, 0.2527], ["O", 0.1611, 0.1032, 0.8153], ["O", 0.2717, 0.7721, 0.3858], ["Si", 0.7064, 0.5506, 0.5605], ["O", 0.7593, 0.8982, 0.328], ["O", 0.5286, 0.4622, 0.753], ["Si", 0.8006, 0.5198, 0.6488], ["O", 0.4165, 0.1901, 0.8156], ["O", 0.38, 0.2309, 0.5042], ["O", 0.5329, 0.2779, 0.2934], ["Si", 0.5333, 0.5923, 0.7311], ["O", 0.9073, 0.4941, 0.7794], ["O", 0.766, 0.8251, 0.6031], ["O", 0.128, 0.7993, 0.6807], ["O", 0.7978, 0.3888, 0.6373], ["O", 0.4479, 0.0196, 0.3711], ["Si", 0.6636, 0.6727, 0.8211], ["O", 0.4432, 0.2311, 0.3794], ["Si", 0.9757, 0.23, 0.5654], ["O", 0.9469, 0.3853, 0.3691], ["O", 0.0711, 0.8859, 0.6071], ["O", 0.8429, 0.6363, 0.2243], ["O", 0.3474, 0.8804, 0.295], ["O", 0.7311, 0.9122, 0.5067], ["O", 0.1057, 0.4125, 0.7877], ["Si", 0.7816, 0.9501, 0.8491], ["Si", 0.8563, 0.3008, 0.6538], ["O", 0.3964, 0.6577, 0.4402], ["O", 0.7644, 0.5569, 0.4626], ["O", 0.3529, 0.337, 0.32], ["O", 0.3011, 0.0468, 0.4386], ["O", 0.9635, 0.8834, 0.5276], ["Si", 0.4762, 0.3276, 0.3351], ["O", 0.6755, 0.6213, 0.2838], ["O", 0.5563, 0.5608, 0.4539], ["O", 0.4329, 0.9233, 0.7976], ["Ti", 0.8432, 0.9184, 0.551], ["O", 0.6978, 0.5389, 0.6181], ["O", 0.7948, 0.989, 0.9051], ["Si", 0.2788, 0.3987, 0.5678], ["Si", 0.8256, 0.2959, 0.4928], ["Si", 0.0743, 0.3899, 0.3891], ["O", 0.0225, 0.2554, 0.4167], ["Si", 0.8081, 0.2655, 0.382], ["O", 0.3149, 0.4003, 0.8074], ["O", 0.3776, 0.505, 0.7226], ["O", 0.1415, 0.6303, 0.7346], ["Si", 0.0863, 0.8864, 0.5498], ["Si", 0.2134, 0.7383, 0.695], ["O", 0.0245, 0.9145, 0.3839], ["Si", 0.5615, 0.1374, 0.5441], ["O", 0.5, 0.8696, 0.2173], ["O", 0.7765, 0.2528, 0.4384], ["O", 0.106, 0.2629, 0.8555], ["Si", 0.363, 0.0828, 0.3867], ["Si", 0.8079, 0.7194, 0.2594], ["O", 0.3267, 0.3982, 0.4107], ["O", 0.744, 0.1637, 0.6703], ["Si", 0.5878, 0.0039, 0.7971], ["Ti", 0.2627, 0.6769, 0.4359], ["O", 0.484, 0.113, 0.7418], ["O", 0.3092, 0.5092, 0.6071], ["Si", 0.0571, 0.1157, 0.8459], ["O", 0.9986, 0.6985, 0.4351], ["O", 0.6165, 0.14, 0.818], ["O", 0.6331, 0.0086, 0.7427], ["O", 0.7687, 0.5247, 0.7043], ["Ti", 0.2233, 0.8394, 0.3403], ["O", 0.9308, 0.2827, 0.6098], ["O", 0.9794, 0.0775, 0.3489], ["O", 0.9253, 0.0799, 0.5708], ["Si", 0.6972, 0.6389, 0.4729], ["Si", 0.01, 0.7872, 0.6513], ["Si", 0.3353, 0.0843, 0.4937], ["Si", 0.1884, 0.397, 0.8287], ["O", 0.1651, 0.3797, 0.3481], ["O", 0.5777, 0.0837, 0.2907], ["O", 0.3365, 0.8614, 0.7152], ["O", 0.26, 0.6739, 0.6557], ["O", 0.8253, 0.8521, 0.2379], ["Si", 0.3101, 0.6407, 0.6074], ["O", 0.5804, 0.6821, 0.3563], ["Si", 0.4738, 0.9042, 0.6009], ["O", 0.5762, 0.4625, 0.3544], ["O", 0.7753, 0.7761, 0.4483], ["Si", 0.5431, 0.201, 0.79], ["O", 0.9119, 0.8191, 0.6789], ["Si", 0.4816, 0.9646, 0.3233], ["O", 0.041, 0.0431, 0.8968], ["O", 0.2409, 0.0071, 0.3504], ["O", 0.7578, 0.8096, 0.8429], ["Si", 0.6611, 0.0178, 0.6861], ["O", 0.6175, 0.6686, 0.6866], ["Si", 0.3723, 0.3899, 0.7562], ["Si", 0.6395, 0.2357, 0.2967], ["O", 0.6976, 0.662, 0.5309], ["O", 0.5316, 0.9493, 0.6544], ["O", 0.952, 0.3722, 0.698], ["O", 0.7416, 0.9454, 0.6806], ["O", 0.7058, 0.2754, 0.3489], ["O", 0.9162, 0.0471, 0.8235], ["O", 0.2129, 0.6328, 0.5659], ["O", 0.8105, 0.1369, 0.3693], ["O", 0.7528, 0.6198, 0.8015], ["O", 0.5691, 0.5866, 0.8634], ["O", 0.6464, 0.3426, 0.7812], ["O", 0.574, 0.0254, 0.5699], ["O", 0.3278, 0.4618, 0.5157], ["O", 0.2561, 0.993, 0.7666], ["O", 0.5819, 0.6866, 0.7772], ["O", 0.9372, 0.6393, 0.6371], ["O", 0.7837, 0.6515, 0.3714], ["Si", 0.2338, 0.7636, 0.5435], ["Si", 0.2839, 0.1309, 0.7852], ["O", 0.2146, 0.0004, 0.5276], ["O", 0.1948, 0.1759, 0.3777], ["O", 0.3594, 0.33, 0.5833], ["O", 0.2761, 0.7682, 0.489], ["O", 0.646, 0.876, 0.4137], ["Ti", 0.7637, 0.4997, 0.7674], ["Ti", 0.9537, 0.7446, 0.3797], ["Si", 0.7545, 0.8967, 0.451], ["O", 0.4572, 0.0679, 0.5025], ["O", 0.9146, 0.2475, 0.5164], ["O", 0.5002, 0.2053, 0.577], ["O", 0.0635, 0.7285, 0.336], ["O", 0.8819, 0.022, 0.4359], ["O", 0.3073, 0.24, 0.7452], ["O", 0.0822, 0.0199, 0.2936], ["O", 0.5839, 0.4258, 0.5403], ["Si", 0.3722, 0.9676, 0.7543], ["O", 0.333, 0.8759, 0.5803], ["Ti", 0.9145, 0.593, 0.4878], ["O", 0.2323, 0.5034, 0.8702], ["O", 0.1458, 0.5113, 0.4232], ["O", 0.5346, 0.8724, 0.3352], ["Ti", 0.0248, 0.4719, 0.7498], ["Ti", 0.7606, 0.8127, 0.6658], ["Ti", 0.3946, 0.5133, 0.4567], ["O", 0.097, 0.7593, 0.5379], ["Si", 0.9232, 0.12, 0.3927], ["Si", 0.455, 0.2997, 0.5533], ["O", 0.9053, 0.7883, 0.3038], ["O", 0.4518, 0.761, 0.5961], ["H", 0.5652, 0.9468, 0.2311], ["H", 0.7686, 0.3863, 0.2472], ["H", 0.4281, 0.8479, 0.2375], ["H", 0.9264, 0.678, 0.2109], ["H", 0.8743, 0.0042, 0.918], ["H", 0.1131, 0.0412, 0.9091], ["H", 0.4867, 0.5211, 0.8539], ["H", 0.2664, 0.5888, 0.8597]]}, "structure_after_r2scan": {"lattice_angstrom": [[12.271, 0.0, 0.0], [-6.135, 10.627, 0.0], [0.0, 0.0, 28.08]], "sites_fractional": [["Mo", 0.1768, 0.6856, 0.0627], ["Te", 0.8424, 0.3524, 0.9988], ["Te", 0.8429, 0.3538, 0.1271], ["Mo", 0.3448, 0.0196, 0.0631], ["Te", 0.0097, 0.6851, 0.9985], ["Te", 0.0102, 0.686, 0.1258], ["Mo", 0.1758, 0.187, 0.0627], ["Te", 0.8432, 0.851, 0.9991], ["Te", 0.8426, 0.8519, 0.1254], ["Mo", 0.3436, 0.5198, 0.0624], ["Te", 0.0094, 0.1879, 0.9987], ["Te", 0.009, 0.1858, 0.127], ["Mo", 0.5095, 0.8514, 0.0631], ["Te", 0.176, 0.5191, 0.9986], ["Te", 0.1772, 0.5193, 0.1269], ["Mo", 0.5079, 0.3508, 0.0624], ["Te", 0.1786, 0.0202, 0.9998], ["Te", 0.1765, 0.0198, 0.1267], ["Mo", 0.6743, 0.6842, 0.0621], ["Te", 0.3422, 0.3526, 0.9982], ["Te", 0.3427, 0.3529, 0.1267], ["Mo", 0.8433, 0.02, 0.0623], ["Te", 0.5092, 0.6863, 0.9979], ["Te", 0.51, 0.6852, 0.1271], ["Mo", 0.6758, 0.1872, 0.0633], ["Te", 0.3437, 0.8522, 0.9989], ["Te", 0.343, 0.852, 0.1268], ["Mo", 0.8419, 0.5189, 0.0626], ["Te", 0.5099, 0.1853, 0.9985], ["Te", 0.5094, 0.1863, 0.1275], ["Mo", 0.0106, 0.8523, 0.0624], ["Te", 0.6748, 0.5176, 0.9982], ["Te", 0.6736, 0.5176, 0.1262], ["Mo", 0.0093, 0.3532, 0.0631], ["Te", 0.6748, 0.0201, 0.9993], ["Te", 0.6771, 0.0198, 0.1265], ["Si", 0.6499, 0.6019, 0.3439], ["O", 0.6942, 0.2396, 0.5267], ["O", 0.8442, 0.5733, 0.5472], ["Ti", 0.8979, 0.9306, 0.2944], ["Si", 0.2509, 0.3173, 0.3626], ["O", 0.9091, 0.4403, 0.4876], ["Si", 0.0995, 0.0358, 0.3516], ["O", 0.6705, 0.9644, 0.8293], ["Si", 0.6247, 0.8276, 0.3585], ["O", 0.1233, 0.2978, 0.5658], ["O", 0.7406, 0.296, 0.2562], ["O", 0.1714, 0.1105, 0.8151], ["O", 0.2643, 0.7622, 0.3861], ["Si", 0.7053, 0.5465, 0.5611], ["O", 0.7537, 0.8939, 0.3286], ["O", 0.5278, 0.4586, 0.7491], ["Si", 0.8106, 0.5283, 0.6489], ["O", 0.4278, 0.1972, 0.8081], ["O", 0.3819, 0.2296, 0.5028], ["O", 0.5345, 0.2811, 0.2936], ["Si", 0.5328, 0.5894, 0.7282], ["O", 0.8996, 0.4835, 0.784], ["O", 0.7678, 0.8167, 0.6018], ["O", 0.1378, 0.8097, 0.677], ["O", 0.8051, 0.3951, 0.6395], ["O", 0.4324, 0.004, 0.3677], ["Si", 0.6598, 0.671, 0.8198], ["O", 0.4382, 0.223, 0.378], ["Si", 0.9707, 0.2258, 0.5671], ["O", 0.9409, 0.3785, 0.3718], ["O", 0.0709, 0.894, 0.6054], ["O", 0.8465, 0.6235, 0.2305], ["O", 0.3375, 0.8696, 0.293], ["O", 0.7274, 0.9073, 0.5074], ["O", 0.1123, 0.4209, 0.7878], ["Si", 0.7885, 0.9518, 0.8477], ["Si", 0.8513, 0.2966, 0.6554], ["O", 0.3935, 0.6557, 0.4402], ["O", 0.7554, 0.5471, 0.4626], ["O", 0.3477, 0.3315, 0.3198], ["O", 0.2996, 0.0414, 0.4376], ["O", 0.9621, 0.8834, 0.5255], ["Si", 0.4721, 0.3237, 0.3352], ["O", 0.6725, 0.6103, 0.2861], ["O", 0.549, 0.5552, 0.4548], ["O", 0.4398, 0.9285, 0.7995], ["Ti", 0.8425, 0.9166, 0.5508], ["O", 0.7023, 0.5397, 0.619], ["O", 0.7974, 0.9819, 0.904], ["Si", 0.2736, 0.394, 0.5673], ["Si", 0.8196, 0.2891, 0.4938], ["Si", 0.0686, 0.3821, 0.3906], ["O", 0.0178, 0.2477, 0.4181], ["Si", 0.8014, 0.2576, 0.3835], ["O", 0.3165, 0.3985, 0.8031], ["O", 0.3777, 0.5023, 0.7183], ["O", 0.1142, 0.619, 0.7288], ["Si", 0.0853, 0.888, 0.5483], ["Si", 0.206, 0.7325, 0.6941], ["O", 0.019, 0.9099, 0.3857], ["Si", 0.5565, 0.1318, 0.5446], ["O", 0.5205, 0.87, 0.2359], ["O", 0.7686, 0.2421, 0.4401], ["O", 0.1098, 0.2661, 0.8535], ["Si", 0.3569, 0.0749, 0.3849], ["Si", 0.8061, 0.7074, 0.262], ["O", 0.3219, 0.3933, 0.4101], ["O", 0.7317, 0.1601, 0.6684], ["Si", 0.5946, 0.0077, 0.7957], ["Ti", 0.2571, 0.6707, 0.4364], ["O", 0.4791, 0.0984, 0.736], ["O", 0.3045, 0.5048, 0.6065], ["Si", 0.0644, 0.119, 0.8459], ["O", 0.9923, 0.692, 0.4351], ["O", 0.6264, 0.1495, 0.8103], ["O", 0.6325, 0.9997, 0.7411], ["O", 0.791, 0.5467, 0.7047], ["Ti", 0.2211, 0.8351, 0.3401], ["O", 0.9277, 0.2792, 0.6119], ["O", 0.9741, 0.071, 0.3497], ["O", 0.9211, 0.0759, 0.5729], ["Si", 0.6906, 0.6315, 0.4731], ["Si", 0.0153, 0.7951, 0.6497], ["Si", 0.335, 0.0823, 0.4922], ["Si", 0.1958, 0.4, 0.8276], ["O", 0.1575, 0.3723, 0.3486], ["O", 0.5709, 0.0819, 0.2909], ["O", 0.3264, 0.8403, 0.7219], ["O", 0.258, 0.6708, 0.6557], ["O", 0.821, 0.8377, 0.2395], ["Si", 0.3052, 0.6363, 0.6071], ["O", 0.5757, 0.677, 0.3571], ["Si", 0.4679, 0.8989, 0.6008], ["O", 0.567, 0.4566, 0.3577], ["O", 0.7696, 0.7691, 0.4492], ["Si", 0.5471, 0.1998, 0.7799], ["O", 0.9171, 0.8251, 0.6784], ["Si", 0.475, 0.9544, 0.319], ["O", 0.0482, 0.0472, 0.8962], ["O", 0.2316, 0.0004, 0.3502], ["O", 0.7597, 0.8111, 0.8367], ["Si", 0.6555, 0.0136, 0.6844], ["O", 0.6207, 0.669, 0.6847], ["Si", 0.3716, 0.3866, 0.7519], ["Si", 0.6371, 0.2334, 0.2978], ["O", 0.6921, 0.6543, 0.5311], ["O", 0.5221, 0.9419, 0.6548], ["O", 0.9408, 0.3555, 0.7021], ["O", 0.7401, 0.9464, 0.6754], ["O", 0.6984, 0.2676, 0.3512], ["O", 0.9242, 0.0482, 0.8226], ["O", 0.2066, 0.6291, 0.5663], ["O", 0.8059, 0.1307, 0.3704], ["O", 0.7404, 0.605, 0.8032], ["O", 0.5659, 0.5982, 0.8638], ["O", 0.6471, 0.3348, 0.7613], ["O", 0.5697, 0.0201, 0.5702], ["O", 0.3204, 0.4573, 0.5152], ["O", 0.2575, 0.9906, 0.7674], ["O", 0.5793, 0.6814, 0.7746], ["O", 0.9448, 0.6479, 0.6341], ["O", 0.7771, 0.6441, 0.374], ["Si", 0.2289, 0.7603, 0.5437], ["Si", 0.2879, 0.1322, 0.7826], ["O", 0.214, 0.0013, 0.5263], ["O", 0.1897, 0.1705, 0.3776], ["O", 0.3537, 0.3244, 0.5821], ["O", 0.2715, 0.7643, 0.4893], ["O", 0.6414, 0.8701, 0.4145], ["Ti", 0.7643, 0.4974, 0.7659], ["Ti", 0.9485, 0.7409, 0.379], ["Si", 0.7495, 0.8901, 0.4516], ["O", 0.4552, 0.0634, 0.502], ["O", 0.9085, 0.2418, 0.5183], ["O", 0.492, 0.197, 0.5772], ["O", 0.0596, 0.7262, 0.3363], ["O", 0.8777, 0.0148, 0.4367], ["O", 0.3056, 0.2363, 0.7408], ["O", 0.0742, 0.0119, 0.294], ["O", 0.5823, 0.4198, 0.5427], ["Si", 0.3698, 0.9592, 0.7556], ["O", 0.3285, 0.8725, 0.5804], ["Ti", 0.9069, 0.5851, 0.4862], ["O", 0.2475, 0.5046, 0.8695], ["O", 0.1429, 0.5025, 0.4252], ["O", 0.5267, 0.8657, 0.3375], ["Ti", 0.0154, 0.4635, 0.7518], ["Ti", 0.7635, 0.814, 0.6646], ["Ti", 0.3875, 0.5093, 0.456], ["O", 0.0949, 0.7601, 0.5386], ["Si", 0.9181, 0.113, 0.3936], ["Si", 0.4511, 0.2943, 0.5532], ["O", 0.8991, 0.7821, 0.3073], ["O", 0.4467, 0.7561, 0.5951], ["H", 0.565, 0.9507, 0.2203], ["H", 0.7707, 0.3823, 0.2475], ["H", 0.433, 0.8394, 0.2289], ["H", 0.9202, 0.6637, 0.2103], ["H", 0.8743, 0.9937, 0.9183], ["H", 0.1203, 0.0536, 0.9127], ["H", 0.4895, 0.5203, 0.8575], ["H", 0.3044, 0.5912, 0.8619]]}, "definitions": "The barrier for holes is the channel's valence edge less the insulator's, and that for electrons is the insulator's conduction edge less the channel's. By our own rule, the glass's valence edge passes over one filled level for every 20 anions, which in oxides usually puts it 0.2 to 0.7 eV under the highest, and with nitrogen can put it further. Its conduction edge passes over up to as many empty levels that are spread over fewer than ten atoms.", "run_times": ["r²SCAN and HSE06 on the channel in our DFT code, 2 runs (3 to 12 atoms): 17 to 235 s each on 16 vCPUs (AMD EPYC, Intel Xeon).", "melt, quench and vibrations of the glass with PET-MAD, 6 runs (120 atoms): 1,881 to 2,859 s each on 4 vCPUs (AMD EPYC).", "r²SCAN relaxation of the glass in our DFT code, 6 runs (120 atoms): 203 to 392 s each on 16 vCPUs (AMD EPYC).", "levels of the glass in our DFT code, once with HSE06 and twice with dielectric-dependent PBE0, 6 runs (120 atoms): 291 to 526 s each on 16 vCPUs (AMD EPYC, Intel Xeon).", "melt and quench of the film with PET-MAD, 16 runs (162 atoms): 2,437 to 8,293 s each on 4 vCPUs (AMD EPYC).", "relaxation of the sheet on the film with PET-MAD and D3, 16 runs (198 atoms): 532 to 1,060 s each on 4 vCPUs (AMD EPYC).", "r²SCAN+rVV10 relaxation of the stack in our DFT code, 16 runs (198 atoms): 106 to 205 s each on 16 vCPUs (AMD EPYC, Intel Xeon)."]}